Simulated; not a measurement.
{"formula": "Na2CeSbS4", "space_group": "P2/m", "property": "refractive index and optical absorption", "method": {"name": "r²SCAN by independent particles, moved to HSE06's gap, without excitons, local fields, phonons or spin–orbit coupling", "program": "dft", "known_error": "We have no test on magnets, and in our tests on 54 other crystals with direct gaps over 1.2 eV, it missed the refractive index measured below the gap by 3% on average."}, "notes": ["Spin–orbit coupling, which is left out, splits a partly filled f shell, and may change the gap and this spectrum markedly.", "The onsets share the error of HSE06's gap. We have no test on such magnets, and in our tests on 44 magnetic insulators of 3d metals HSE06 missed the measured gap by 0.7 eV on average.", "The remaining notes are on the crystal's structure and ground state.", "r²SCAN leaves the 4f electron of trivalent Ce at the Fermi level, which can make an insulator a metal. A partly filled 4f shell has several states in r²SCAN, and a calculation can end in one that is up to 0.1 eV per atom above the lowest.", "Beside the open 4f shell of trivalent Ce, Eu or Yb, the gap in r²SCAN usually opens at the 4f levels, and was 4 to 8 times too narrow in our tests on five oxides.", "r²SCAN can choose the wrong magnetic order, or give one to a crystal that really has none."], "caution": "Some of these results are doubtful; see the notes after them.", "values": {"refractive_index_at_long_wavelengths": 2.43, "electronic_permittivity": 5.89, "refractive_index_at_589_nm": 2.6, "refractive_index_at_589_nm_by_polarisation": {"nearly perpendicular to the bc plane": 2.4, "at 4° from c": 2.67, "along b": 2.7}, "birefringence_at_long_wavelengths": 0.215, "birefringence_at_589_nm": 0.308, "abbe_number": null, "onset_of_direct_absorption_at_1_per_μm_eV": 2.24, "onset_above_band_gap_eV": 0.29, "onset_of_direct_absorption_at_10_per_μm_eV": 4.05, "direct_absorption_at_589_nm_per_μm": 0, "efficiency_of_an_ideal_solar_cell_0.5_μm_thick_by_direct_absorption_percent": 12.0}, "structure": {"cell": {"a": 7.037, "b": 4.072, "c": 7.071, "beta": 109.45}, "sites": [["Na", "1a", 0, 0, 0], ["Na", "1f", 0, 0.5, 0.5], ["Ce", "1e", 0.5, 0.5, 0], ["Sb", "1g", 0.5, 0, 0.5], ["S", "2m", 0.2658, 0, 0.747], ["S", "2n", 0.2675, 0.5, 0.2624]], "relaxed_in": "r²SCAN", "starting_structure": "a calculated one from the Alexandria database"}, "ground_state": {"method": "r²SCAN", "program": "dft", "energy_above_hull_meV_per_atom": 33, "magnetic_order": "antiferromagnetic", "kind_of_order_is_decided_in_this_method": false}, "notes_on_the_results": {"notes": ["Every transition is moved up by 1.61 eV, which makes the least direct gap 2.13 eV, as in HSE06. The band gap in HSE06 is 1.95 eV, and without phonons nothing is absorbed between the two.", "The transition across r²SCAN's least direct gap is weak: its Kane energy 2|p|²/m is 0.03 eV, as a mean over polarisations. The first transition at that point whose mean Kane energy is 1 eV or more lies 1.45 eV higher.", "Some polarisation reaches 1 per μm at 2.18 eV, and each has done so by 3.41 eV. But they don't all reach it at once until 3.91 eV.", "Up to 9 eV, the mean ε₂, smoothed by 0.1 eV, has peaks of 0.38 at 2.4 eV and 11 at 5.4 eV.", "The mean index rises by 0.0551 from 656 to 486 nm, for an Abbe number of 29.0, which doesn't count, since the crystal absorbs at or near those wavelengths.", "Sunlight (AM1.5G) offers 15.7 mA/cm² above the band gap of 1.95 eV, of which a film 500 nm thick on a mirror, with no reflection at its front, absorbs 8.0 by direct transitions. With only the radiative loss of a perfect absorber with that gap, a film's efficiency would be 12.0%. That is as uncertain as the absorption near the edge.", "The shift exceeds the gap that it corrects, so the strength of the absorption near the edge is uncertain. Where that absorption is strong, the index is uncertain too, even at long wavelengths. In a magnet one shift for all transitions is crude, and those within an ion's own shell, which colour many such crystals, are missing. If p, d or f levels of Sb form a band edge, spin–orbit coupling mixes them, which can brighten a weak or forbidden transition, though not one that parity forbids, and can shrink the spread between polarisations. r²SCAN misplaces the f levels of Ce, so the transitions from or to them are unreliable.", "The remaining notes are on the crystal's structure and ground state.", "The magnetic order is undecided, since the lowest states are too close to rank with confidence.", "The gap depends on the order: in r²SCAN and on the same k-points, another state, with a net moment of 1.0 μB per formula unit, has a gap that is 0.06 eV narrower."]}, "run_times": {"this_property": ["HSE06 single point with band energies (16 atoms, 3×3×3 k-mesh, bands at 10 k-points, spin-polarised): 12 min on 16 vCPUs (Intel Xeon).", "r²SCAN single point with independent-particle optics, 2 runs (16 atoms, 120 k-points, spin-polarised): 58 s (1 k-point for the optics, 48 empty bands) and 15 min (95 empty bands, k·p interpolation between the k-points) on 16 vCPUs.", "Together these used 7.4 vCPU-hours."]}}